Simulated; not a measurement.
{"material": "AlN with Zn on 4.17% of the cation sites and Ge on 4.17% of the cation sites, stress-free", "wanted": "its permittivity, stiffness and piezoelectric constants", "series": ["AlN with 2 Zn on cation sites and 2 X on cation sites, in a cell of 48 formula units, stress-free: the element X changes", "AlN with 2 X on cation sites and 2 Ge on cation sites, in a cell of 48 formula units, stress-free: the element X changes", "AlN with n Zn on cation sites and n Ge on cation sites, in a cell of 48 formula units, stress-free: the number n changes"], "method": "Plane-wave PAW DFT in our DFT code, at 0 K, in a neutral periodic cell of 48 formula units, Al44Zn2Ge2N48, with a smooth cutoff centred at 570 eV (510 in HSE06). Structures were searched with the learned potential PET-MAD, and relaxed on the forces of r²SCAN+rVV10. The cations are in one fixed quasi-random arrangement. The cell's a and c are relaxed, and it keeps its hexagonal shape. Values in r²SCAN, PBEsol, LDA and HSE06 are each relaxed again in that functional, on its own lattice. Gaps are between the last filled and the first empty level on four k-points that include Γ, after a search for lower electronic states. Optical permittivities and Born charges are by perturbation theory, on k-points that our DFT code refines. The ions' harmonic response, the stiffness and the Berry phases are by finite differences on the k-point (¼, ¼, ¼), and in HSE06 on those four points.", "definitions": "Permittivities are relative and at fixed strain, stiffnesses are at fixed field, and piezoelectric constants are the proper ones. All are those of one domain, with no part from moving walls, hopping defects or a change of phase. Axis 3 is c, from a cation to the anion that it bonds along c, and the tensors are averaged about it. d33f = e33/C33 and e31f = e31 − e33·C13/C33 are a clamped film's, kt² = e33²/(e33² + ε₀·ε33·C33), and the sound speed is the longitudinal one at open circuit. The effective polar frequency is that at which one vibration with all the Born charges' strength would give the ions' part of the permittivity. The shifts are means along axis 3, for a field or a strain along it, and linearity is tested only there. Coordinations are Hoppe's effective ones.", "known_errors": ["Mean errors of r²SCAN+rVV10 against measurements at room temperature, with marks that were set beforehand: undoped wurtzites' stiffness, 5% on 15 values (mark 10%); undoped wurtzites' piezoelectric constants, 17% on 6 values (mark 20%); undoped wurtzites' static permittivity, 8% on 5 values (mark 15%); AlScN's stiffness, 5% on 14 values (mark 10%) and 8% on 6 changes with doping (mark 50%); AlScN's piezoelectric constants e, 10% on 11 values (mark 20%) and 22% on 2 changes with doping (mark 50%); AlScN's piezoelectric constants d, 13% on 7 values (mark 30%); d33 in wurtzite alloys other than AlScN, 57% on 4 values (mark 30%), which misses; their gain in d33, 37% on 6 changes with doping (mark 50%); AlN alloys' coupling, 36% on 7 values (mark 30%) and 65% on 2 changes with doping (mark 50%), which misses; AlN alloys' sound speed, 6% on 5 values (mark 7%) and 20% on 3 changes with doping (mark 50%); AlN alloys' static permittivity, 19% on 8 values (mark 20%); wurtzites' optical permittivity, 12% on 11 values (mark 10%) and 37% on 5 changes with doping (mark 50%), which misses.", "For AlN and its alloys alone, the sizes were off by these amounts: static permittivity −35 to +15% (9 values); constants e −13 to +24% (14 values); constants d −22 to +28% (9 values); coupling −4 to +94% (7 values); stiffness −16 to +14% (19 values); optical permittivity −6 to −3% (3 values).", "Most alloys' measured values are films' or resonators', and laboratories differ by up to about half, so that error may not all be the method's. Strained films, GaN's piezoelectric constants and hosts other than AlN, GaN and ZnO weren't checked against measurements.", "Against denser k-meshes, in three alloys, the semilocal permittivities, stiffnesses and e33 moved by 0.2% at most, and the shears' e by under 2%.", "In 8 polar cells VASP, along our DFT code's patterns of shifts, differed on average by 12.6% in the ions' part of ε33, 1.2% in e33 and 0.3% in C33.", "In 12 nitride alloys, the standard deviation between two or three quasi-random arrangements was 0 to 8% in e33, 1 to 12% in d33f and 0 to 5% in ε33."], "phases": {"wurtzite": {"static_permittivity_33": {"r²SCAN+rVV10": 9.31, "r²SCAN": 9.34, "PBEsol": 9.97, "LDA": 9.7, "HSE06": 9.29}, "static_permittivity_11": {"r²SCAN+rVV10": 7.94, "r²SCAN": 7.97, "PBEsol": 8.46, "LDA": 8.25, "HSE06": 7.9}, "optical_permittivity_33": {"r²SCAN+rVV10": 4.49, "r²SCAN": 4.48, "PBEsol": 4.9, "LDA": 4.79, "HSE06": 4.4}, "optical_permittivity_11": {"r²SCAN+rVV10": 4.3, "r²SCAN": 4.29, "PBEsol": 4.66, "LDA": 4.57, "HSE06": 4.22}, "e33_C_per_m2": {"r²SCAN+rVV10": 1.43, "r²SCAN": 1.39, "PBEsol": 1.51, "LDA": 1.56, "HSE06": 1.46}, "e31_C_per_m2": {"r²SCAN+rVV10": -0.58, "r²SCAN": -0.56, "PBEsol": -0.62, "LDA": -0.64, "HSE06": -0.58}, "e15_C_per_m2": {"r²SCAN+rVV10": -0.32, "r²SCAN": -0.3, "PBEsol": -0.34, "LDA": -0.37, "HSE06": -0.32}, "d33_pm_per_V": {"r²SCAN+rVV10": 4.8, "r²SCAN": 4.7, "PBEsol": 5.7, "LDA": 5.6, "HSE06": 5.0}, "d31_pm_per_V": {"r²SCAN+rVV10": -2.0, "r²SCAN": -1.9, "PBEsol": -2.4, "LDA": -2.4, "HSE06": -2.1}, "d15_pm_per_V": {"r²SCAN+rVV10": -2.7, "r²SCAN": -2.6, "PBEsol": -3.2, "LDA": -3.3, "HSE06": -2.7}, "d33f_pm_per_V": {"r²SCAN+rVV10": 3.73, "r²SCAN": 3.62, "PBEsol": 4.24, "LDA": 4.2, "HSE06": 3.82}, "e31f_C_per_m2": {"r²SCAN+rVV10": -0.97, "r²SCAN": -0.93, "PBEsol": -1.06, "LDA": -1.11, "HSE06": -0.99}, "thickness_coupling_kt2_percent": {"r²SCAN+rVV10": 6.1, "r²SCAN": 5.7, "PBEsol": 6.7, "LDA": 7.1, "HSE06": 6.3}, "C33_GPa": {"r²SCAN+rVV10": 385, "r²SCAN": 384, "PBEsol": 355, "LDA": 373, "HSE06": 381}, "C11_GPa": {"r²SCAN+rVV10": 399, "r²SCAN": 398, "PBEsol": 370, "LDA": 389, "HSE06": 398}, "C12_GPa": {"r²SCAN+rVV10": 139, "r²SCAN": 136, "PBEsol": 134, "LDA": 142, "HSE06": 139}, "C13_GPa": {"r²SCAN+rVV10": 106, "r²SCAN": 104, "PBEsol": 105, "LDA": 111, "HSE06": 108}, "C44_GPa": {"r²SCAN+rVV10": 118, "r²SCAN": 119, "PBEsol": 107, "LDA": 112, "HSE06": 119}, "sound_speed_along_c_km_per_s": {"r²SCAN+rVV10": 10.77, "r²SCAN": 10.75, "PBEsol": 10.42, "LDA": 10.57, "HSE06": 10.73}, "gap_eV": {"r²SCAN+rVV10": 4.11, "r²SCAN": 4.11, "PBEsol": 3.44, "LDA": 3.7, "HSE06": 4.96}, "lattice_constants_A": {"r²SCAN+rVV10": [3.109, 4.994], "r²SCAN": [3.113, 5.0], "PBEsol": [3.118, 5.004], "LDA": [3.093, 4.965], "HSE06": [3.111, 4.989]}, "what_explains_them_in_r²SCAN+rVV10": {"c_over_a": 1.606, "mean_u": 0.3809, "least_and_most_buckling_of_a_column_A": [0.52, 0.62], "volume_per_cation_site_A3": 20.91, "density_g_per_cm3": 3.534, "by_element": {"Al": {"coordination": 4.0, "bond_A": 1.888, "bader_charge_e": 2.5, "born_charge_11_33_e": [2.54, 2.69], "shift_against_N_pm_per_MV_per_cm": 0.21, "shift_against_N_pm_per_percent_of_strain": 0.92}, "Zn": {"coordination": 4.0, "bond_A": 2.018, "bader_charge_e": 1.09, "born_charge_11_33_e": [1.73, 1.88], "shift_against_N_pm_per_MV_per_cm": 0.2, "shift_against_N_pm_per_percent_of_strain": 0.96}, "Ge": {"coordination": 4.0, "bond_A": 1.873, "bader_charge_e": 2.07, "born_charge_11_33_e": [2.98, 3.21], "shift_against_N_pm_per_MV_per_cm": 0.2, "shift_against_N_pm_per_percent_of_strain": 0.9}, "N": {"coordination": 4.0, "bond_A": 1.891, "bader_charge_e": -2.42, "born_charge_11_33_e": [-2.53, -2.68]}}, "effective_polar_frequency_11_33_per_cm": [665, 613], "ions'_part_of_the_permittivity_33": {"linear": 4.82, "between fields of ±1 MV/cm": 4.82}, "with_the_ions_clamped": {"e33_C_per_m2": -0.47, "C33_GPa": 475}, "ions'_part_of_e33_C_per_m2": {"linear": 1.9, "between strains of ±0.5%": 1.9}}}}, "changes": {"from": "AlN, stress-free", "the wurtzite phase's static permittivity along c": {"r²SCAN+rVV10": 0.16, "r²SCAN": 0.17, "PBEsol": 0.18, "LDA": 0.17, "HSE06": 0.14, "methods_agree_on_the_sign": "yes"}, "the wurtzite phase's e33, in C/m²": {"r²SCAN+rVV10": -0.08, "r²SCAN": -0.07, "PBEsol": -0.08, "LDA": -0.08, "HSE06": -0.07, "methods_agree_on_the_sign": "yes"}, "the wurtzite phase's d33 with its plane clamped, in pm/V": {"r²SCAN+rVV10": -0.19, "r²SCAN": -0.19, "PBEsol": -0.24, "LDA": -0.23, "HSE06": -0.2, "methods_agree_on_the_sign": "yes"}, "the wurtzite phase's thickness coupling kt², in %": {"r²SCAN+rVV10": -0.7, "r²SCAN": -0.7, "PBEsol": -0.9, "LDA": -0.8, "HSE06": -0.8, "methods_agree_on_the_sign": "yes"}, "the wurtzite phase's C33, in GPa": {"r²SCAN+rVV10": 1, "r²SCAN": 0, "PBEsol": 1, "LDA": 2, "HSE06": 0, "methods_agree_on_the_sign": "too close to tell"}}, "r²SCAN+rVV10_structure_of_the_wurtzite_phase": {"cell_A": [[9.328, 0.0, 0.0], [0.0, 10.771, 0.0], [0.0, 0.0, 9.988]], "fractional_positions": {"Al": "0.9999 0.0005 0.9996; 0.1670 0.2499 0.9990; 0.0000 0.1667 0.2494; 0.1660 0.4156 0.2475; 0.0014 0.9998 0.4996; 0.1680 0.2477 0.5005; 0.0002 0.1668 0.7494; 0.1655 0.4156 0.7504; 0.9999 0.4998 0.9990; 0.1661 0.7502 0.9991; 0.0021 0.6655 0.2512; 0.1664 0.9173 0.2503; 0.9974 0.5003 0.5024; 0.1636 0.7520 0.5013; 0.9999 0.6662 0.7498; 0.1663 0.9175 0.7512; 0.3331 0.0001 0.9972; 0.5003 0.2500 0.0004; 0.3330 0.1664 0.2497; 0.4977 0.4152 0.2460; 0.4986 0.2468 0.5011; 0.3345 0.1654 0.7507; 0.3337 0.4997 0.0007; 0.5005 0.7496 0.9962; 0.3309 0.6661 0.2483; 0.5002 0.9195 0.2508; 0.5004 0.7529 0.5021; 0.3325 0.6687 0.7500; 0.4997 0.9178 0.7507; 0.6670 0.0003 0.9993; 0.8329 0.2495 0.9988; 0.6668 0.1664 0.2499; 0.8359 0.4151 0.2503; 0.6658 0.9998 0.5003; 0.8332 0.2486 0.5006; 0.6654 0.1660 0.7490; 0.8328 0.4165 0.7499; 0.6668 0.4999 0.9974; 0.8335 0.7507 0.9965; 0.8332 0.9200 0.2515; 0.6693 0.4985 0.5029; 0.8358 0.7527 0.5015; 0.6679 0.6666 0.7498; 0.8340 0.9178 0.7495", "Zn": "0.3328 0.0007 0.5029; 0.5027 0.4145 0.7536", "Ge": "0.3326 0.4999 0.5015; 0.6669 0.6673 0.2512", "N": "0.9990 0.0002 0.1894; 0.1655 0.2504 0.1890; 0.0002 0.1674 0.4398; 0.1665 0.4186 0.4398; 0.0000 0.0006 0.6904; 0.1668 0.2503 0.6905; 0.0000 0.1670 0.9400; 0.1670 0.4175 0.9404; 0.9998 0.5002 0.1902; 0.1664 0.7493 0.1895; 0.9987 0.6650 0.4407; 0.1569 0.9110 0.4360; 0.0002 0.4994 0.6913; 0.1655 0.7506 0.6909; 0.9994 0.6664 0.9408; 0.1648 0.9158 0.9423; 0.3334 0.9991 0.1887; 0.5014 0.2494 0.1911; 0.3325 0.1771 0.4349; 0.4991 0.4194 0.4395; 0.3324 0.9985 0.7050; 0.4998 0.2404 0.6868; 0.3335 0.1679 0.9423; 0.5002 0.4173 0.9555; 0.3317 0.5007 0.1922; 0.5016 0.7480 0.1896; 0.3335 0.6656 0.4398; 0.5098 0.9111 0.4359; 0.3240 0.5051 0.6857; 0.5006 0.7495 0.6908; 0.3331 0.6664 0.9404; 0.5015 0.9154 0.9422; 0.6674 0.0001 0.1892; 0.8330 0.2505 0.1896; 0.6672 0.1669 0.4394; 0.8337 0.4155 0.4393; 0.6676 0.9986 0.6908; 0.8333 0.2499 0.6906; 0.6668 0.1664 0.9401; 0.8334 0.4167 0.9411; 0.6682 0.5026 0.1923; 0.8319 0.7495 0.1908; 0.6676 0.6660 0.4389; 0.8334 0.9173 0.4405; 0.6769 0.5057 0.6870; 0.8342 0.7512 0.6906; 0.6675 0.6667 0.9408; 0.8337 0.9166 0.9404"}}, "run_times": ["one phase's search with PET-MAD, and its r²SCAN+rVV10 relaxations in our DFT code, 2 runs (96 atoms): 104 to 313 s each on 8 vCPUs (Intel Xeon).", "r²SCAN+rVV10 relaxations and responses to fields and strains, for 1 phase, in our DFT code (96 atoms): 765 s on 16 vCPUs (Intel Xeon).", "the phases relaxed again in r²SCAN, in our DFT code, with steps from PET-MAD (96 atoms): 101 s on 8 vCPUs (Intel Xeon).", "r²SCAN relaxations and responses to fields and strains, for 1 phase, in our DFT code (96 atoms): 395 s on 16 vCPUs (AMD EPYC).", "the phases relaxed again in PBEsol, in our DFT code, with steps from PET-MAD (96 atoms): 81 s on 8 vCPUs (Intel Xeon).", "PBEsol relaxations and responses to fields and strains, for 1 phase, in our DFT code (96 atoms): 236 s on 16 vCPUs (AMD EPYC).", "the phases relaxed again in LDA, in our DFT code, with steps from PET-MAD (96 atoms): 49 s on 8 vCPUs (Intel Xeon).", "LDA relaxations and responses to fields and strains, for 1 phase, in our DFT code (96 atoms): 400 s on 16 vCPUs (AMD EPYC).", "HSE06 relaxations and responses to fields and strains, for 1 phase, in our DFT code (96 atoms): 2,987 s on 16 vCPUs (AMD EPYC)."]}